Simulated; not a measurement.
{"formula": "Zr2SeS3", "space_group": "C2/m", "property": "point defect", "of": {"defect": "interstitial Se"}, "method": {"name": "HSE06 supercell at one k-point, with the atoms held where r²SCAN+rVV10 left them after a search in PBEsol, and corrected for its size", "program": "VASP 6.6.1, with our DFT code for the band gap and the permittivities, our DFT code for the step to the valence-band top, and pydefect 0.10.1 for the correction", "known_error": "This sort of defect wasn't checked systematically, but donors' levels deeper than 0.1 eV were 0.3 eV from measured ones on average, and anion vacancies' 0.5 eV. Any check of this hybrid's levels against measurement, here or in the notes, used r²SCAN's step from the supercell's highest filled level to the valence-band top. None was repeated with the hybrid's own step, which is used here. That step is calculated in our DFT code, and is taken to be the same in VASP."}, "notes": ["Charges from 0 to −2 were calculated, in a supercell of 48 atoms whose images lie 9.8 Å apart. There, at one mean-value k-point, away from Γ, VASP relaxed twelve defect structures with PBEsol, and then, with r²SCAN+rVV10, the best at each charge that the defect held. A relaxation stops, often at its first step in the second functional, once it is predicted to gain under 4 meV more in the first or 8 meV in the second, and that gain is counted. One that runs out of steps may have up to 50 meV left. The size correction (after Kumagai and Oba) uses a static permittivity of 5 to 46 by axis.", "Only its likeliest places were calculated, so a lower one may have been missed. Only the nearest neighbours are listed, so longer bonds may be left out."], "caution": "Some of these results are doubtful; see the notes after them.", "values": {"host_band_gap_eV": 1.34, "stable_charges": [0, -2], "further_charges_may_be_stable": true, "transition_levels": [{"charges": "0/-2", "above_valence_band_eV": 1.18, "below_conduction_band_eV": 0.16}]}, "structure": {"cell": {"a": 16.075, "b": 3.707, "c": 12.832, "beta": 130.54}, "sites": [["Zr", "4i", 0.2457, 0, 0.1206], ["Zr", "4i", 0.2528, 0, 0.626], ["Se", "4i", 0.1209, 0, 0.6865], ["S", "4i", 0.1314, 0, 0.1949], ["S", "4i", 0.3677, 0, 0.0549], ["S", "4i", 0.3662, 0, 0.5518]], "relaxed_in": "r²SCAN+rVV10", "starting_structure": "a calculated one from the Alexandria database"}, "ground_state": {"method": "r²SCAN+rVV10", "program": "our DFT code", "energy_above_hull_meV_per_atom": 10, "magnetic_order": "none"}, "notes_on_the_results": {"notes": ["VASP then ran HSE06 on three of the defect's structures and on the perfect cell, with the atoms held. Those are the states that were stable in r²SCAN or might become so, and the hybrid hasn't tested any other charge. The valence-band top is the perfect cell's highest level, moved by HSE06's own step from its k-point to the true top, and the gap of 1.3 eV is HSE06's by our DFT code. The step from the perfect cell's highest filled level to the valence-band top is 0.12 eV, by two HSE06 runs in our DFT code on r²SCAN+rVV10's structures: the perfect supercell at its one k-point, and the crystal's own cell on a k-mesh. Having only one k-point shifts that level, usually downwards through the exact exchange, and counting the step from it cancels that error.", "As the Fermi level rises through the gap, the defect's charge goes from 0 to −2. (0/−2) lies 1.18 eV above the valence-band top and 0.16 eV below the conduction-band bottom. It takes more than one electron at once (negative U), and there the charge −1 lies 0.45 eV higher. No positive state was found to be stable in the gap.", "Counting from the valence-band top, the study from r²SCAN+rVV10's energies, in the same gap, has (0/−2) at 1.14 eV.", "At a charge of −2, it has 3 Zr at 2.68 Å and 3 S at 2.75 Å. At a charge of 0, it has 1 S at 2.21 Å and 1 Se at 2.85 Å, and one S atom has moved 1.3 Å away from it.", "No run was made at a positive charge, since the search stops where PBEsol shows no level of the defect's own for more holes, so such a state isn't ruled out. That near the conduction-band bottom, and at so high a charge, (0/−2) may not lie in the gap at all, given the error of the correction for the cell's size.", "The remaining notes are on the crystal's structure and ground state.", "At its size, the gap in r²SCAN+rVV10 is typically 20 to 40% too narrow, by our tests, and can be under half the real one."]}, "run_times": {"this_property": ["Our DFT code, r²SCAN single point, 2 runs (12 atoms): 14 s (36 k-points) and 24 s (135 k-points) on 4 vCPUs (AMD EPYC).", "Our DFT code, r²SCAN single point with band energies, 2 runs (12 atoms, 80 k-points): 9 s (bands at 69 k-points) and 15 s (bands at 157 k-points) on 16 vCPUs (AMD EPYC).", "Our DFT code, HSE06 single point with band energies (12 atoms, 60 k-points, bands at 4 k-points): 2.8 min on 16 vCPUs (AMD EPYC).", "Our DFT code, r²SCAN single point with band energies (12 atoms, 81 k-points, bands at 4 k-points): 12 s on 4 vCPUs (AMD EPYC).", "Our DFT code, r²SCAN DFPT Γ-point phonons, permittivity and Born charges with their ground state (12 atoms, 80 k-points, 320-point k-mesh for the density and further k-points of its own for the field's response): 2.5 min on 16 vCPUs (AMD EPYC).", "pydefect, finite-size charge corrections, 8 runs: 2 to 5 s each on 4 vCPUs (AMD EPYC), summing to 23 s.", "Our DFT code, HSE06 single point of the perfect supercell for the step to the valence-band top (48 atoms, 1 k-point): 21 s on 16 vCPUs (Intel Xeon).", "Our DFT code, HSE06 single point with band edges for the step to the valence-band top (12 atoms, 63 k-points): 23 s on 16 vCPUs (Intel Xeon).", "Its runs, timed or not, include those on the perfect crystal, and the semilocal search for the defect's structures."]}}